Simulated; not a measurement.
{"formula": "Cs2CoF4", "space_group": "I4/mmm", "property": "refractive index and optical absorption", "method": {"name": "r²SCAN+U by independent particles, moved to HSE06's gap, without excitons, local fields, phonons or spin–orbit coupling", "program": "dft", "known_error": "We have no test on magnets, and in our tests on 54 other crystals with direct gaps over 1.2 eV, it missed the refractive index measured below the gap by 3% on average."}, "notes": ["In a magnet one shift for all transitions is crude, and those within an ion's own shell, which colour many such crystals, are missing.", "The onsets share the error of HSE06's gap. In our tests on 44 magnetic insulators of 3d metals, HSE06 missed the measured gap, mostly an edge of absorption, by 0.7 eV on average, and was usually too wide.", "The remaining notes are on the crystal's structure and ground state.", "In our tests on five chlorides and bromides, the gap in r²SCAN with a U was up to 1.5 eV too narrow. We have tested no fluoride, whose gap may be several eV too narrow.", "r²SCAN+U can choose the wrong magnetic order, or give one to a crystal that really has none."], "values": {"refractive_index_at_long_wavelengths": 1.56, "electronic_permittivity": 2.44, "refractive_index_at_589_nm": 1.57, "birefringence_at_long_wavelengths": 0.003, "birefringence_at_589_nm": 0.003, "abbe_number": 75, "onset_of_direct_absorption_at_1_per_μm_eV": 6.92, "onset_above_band_gap_eV": 1.84, "onset_of_direct_absorption_at_10_per_μm_eV": 6.99, "direct_absorption_at_589_nm_per_μm": 0, "efficiency_of_an_ideal_solar_cell_0.5_μm_thick_by_direct_absorption_percent": 0.0}, "structure": {"cell": {"a": 4.255, "c": 14.591}, "sites": [["Cs", "4e", 0, 0, 0.3524], ["Co", "2a", 0, 0, 0], ["F", "4c", 0, 0.5, 0], ["F", "4e", 0, 0, 0.1374]], "relaxed_in": "r²SCAN+U (U = 2.3 eV on Co)", "starting_structure": "a calculated one from the Alexandria database"}, "ground_state": {"method": "r²SCAN+U", "program": "dft", "energy_above_hull_meV_per_atom": 0, "magnetic_order": "antiferromagnetic"}, "notes_on_the_results": {"notes": ["Every transition is moved up by 1.21 eV, which makes the least direct gap 5.09 eV, as in HSE06. That is also its band gap.", "The transition across r²SCAN+U's least direct gap is forbidden or nearly so: its Kane energy 2|p|²/m is under 0.01 eV. No transition at that point up to 3.0 eV higher has a mean Kane energy of 1 eV.", "Direct absorption that is under 1 per μm, but can still matter in a thick piece, begins at the least direct gap of 5.09 eV.", "Some polarisation reaches 1 per μm at 5.95 eV, and each has done so by 6.92 eV. But they don't all reach it at once until 7.32 eV. By axis, it is first reached at 6.92 eV across c and 5.95 eV along c.", "Up to 12 eV, the mean ε₂, smoothed by 0.1 eV, has peaks of 0.45 at 7.1 eV, 0.88 at 7.7 eV, 1.7 at 10.2 eV and 2.3 at 11.3 eV."]}, "run_times": {"this_property": ["HSE06 single point with band energies (14 atoms, 3×3×3 k-mesh, bands at 8 k-points, spin-polarised): 23 s on 16 vCPUs (Intel Xeon).", "r²SCAN+U single point with independent-particle optics (14 atoms, 144 k-points, 72-point k-mesh for the optics, 125 bands, k·p interpolation between the k-points, spin-polarised): 22 s on 16 vCPUs (AMD EPYC).", "r²SCAN+U single point with independent-particle optics (14 atoms, 144 k-points, 1 k-point for the optics, 38 empty bands, spin-polarised): 24 s on 16 vCPUs (AMD EPYC).", "Together these used 18 vCPU-minutes."]}}